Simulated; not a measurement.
{"material": "LaIr₂ on Si(001)", "family": "metallic compounds on silicon and germanium", "design": {"semiconductor": "Si", "face": "(001)", "contact": "LaIr2"}, "name": "LaIr₂ on Si(001)", "semiconductor": "Si", "semiconductor_face": "(001)", "contact": "LaIr2", "contact_structure": "relaxed from COD 2310884", "contact_space_group": "Fd-3m", "spin": "none, so any magnetic order is left out", "terminating_element": null, "segregated_element": null, "method": "Periodic cells of alternating semiconductor and contact, each with two interfaces and its own orientation of the contact, which takes the strain. The learned potential PET-MAD chose each cell's endings and arrangement. Our DFT code then relaxed all but the semiconductor's middle in r²SCAN (PAW, 480 eV). A barrier joins r²SCAN's Fermi level to the bulk's HSE06 band edges through the electrostatic potential in that middle, with spin–orbit coupling in the valence edge. It and the interface energy are means of the cell's two interfaces. The interface energy is against the bulk semiconductor and the strained contact, whose strain energy is the learned potential's, at the chemical potentials given, which are in the middle of any range that is left free, and against the pure element for any added atoms. That with no reservoir has each cell at the potentials that favour it least, of those that the two crystals allow. A relaxation has settled once its forces are under 0.12 eV/Å and the next step promises under 0.03 eV, or once they are under 0.35 eV/Å and two steps have gained under 0.03 eV.", "check_against_measurements": {"summary": "This method failed its comparison with measurements on such contacts. Against published barriers of 12 compound contacts on Si and Ge, half of them sputtered nitrides and most with one reading, it was 0.30 eV off (root mean square). The difference between two contacts was 0.36 eV off, which is worse than the 0.26 eV of predicting none, and had the right sign in only 7 of 18 pairs that differ by 0.2 eV or more. Three of the nitrides, including the worst miss, had an amorphous layer at the interface, which the calculation lacks, but it fails without them too. SiGe and interface energies are unchecked. So these values are this method's, and aren't known to be a real contact's.", "properties": {}}, "notes": ["every interface is clean and at 0 K; the search lets the outer 3 to 4 Å of each crystal mix, which for a reactive metal can take up most or all of the contact, as that may be only 11 Å thick", "the search is short and can miss the lowest arrangement, and the barriers have no image lowering or band bending", "the k-mesh is shifted to leave out the zone's centre, so states at a band's very edge aren't sampled; a negative barrier means that the Fermi level lies in the band, and its size is rough", "VASP supplied the band edges' small steps from the k-mesh to the true extrema, and the spin–orbit shift"], "caution": "Some of these results are doubtful; see the notes after them.", "electron_barrier_eV": 0.49, "hole_barrier_eV": 0.63, "hse06_band_gap_eV": 1.12, "interface_energy_J_per_m2": 0.02, "interface_energy_with_no_reservoir_J_per_m2": 0.15, "values_are": "means over the cells", "cells_without_a_result": 0, "barrier_standard_error_eV": 0.23, "barrier_standard_error_is": "from the difference between a cell's two interfaces", "chemical_potentials_against_the_elements_eV": {"Si": 0.0, "La": -1.18, "Ir": -0.59}, "cells": [{"contact_face": "(100)", "contact_strains_percent": [-0.1, -0.1], "area_angstrom2": 59.2, "formula": "Ir27La13Si70", "electron_barrier_eV": 0.4, "hole_barrier_eV": 0.72, "interface_energy_J_per_m2": -0.11, "rough_electron_barriers_at_the_semiconductors_upper_and_lower_faces_from_the_field_in_its_middle_eV": [0.63, 0.16], "k_mesh": [4, 4, 1], "largest_force_eV_per_angstrom": 0.052, "relaxation_settled": true, "thickest_mixed_layer_angstrom": 3.5, "contact_atoms": 40, "contact_atoms_over_3.6_angstrom_from_the_semiconductors": 17, "structure_from_the_learned_potential": {"lattice_angstrom": [[7.693, 0.0, 0.0], [0.0, 7.693, 0.0], [1.906, -1.229, 36.0]], "species": ["La", "La", "Ir", "Ir", "Ir", "Ir", "La", "La", "Si", "Ir", "Ir", "Si", "Ir", "Si", "Ir", "Ir", "Si", "Si", "Si", "Si", "Si", "La", "Si", "Si", "Si", "Si", "Si", "Si", "Si", "Si", "Si", "Si", "Si", "Si", "Si", "Si", "Si", "Si", "Si", "Si", "Si", "Si", "Si", "Si", "Si", "Si", "Si", "Si", "Si", "Si", "Si", "Si", "Si", "Si", "Si", "Si", "Si", "Si", "Si", "Si", "Si", "Si", "Si", "Si", "Si", "Si", "Si", "Si", "Si", "Si", "Si", "Si", "Si", "Si", "Si", "Si", "Si", "Si", "Si", "Si", "Si", "Ir", "Ir", "Si", "Si", "Si", "La", "La", "Ir", "Ir", "Ir", "Ir", "La", "La", "Ir", "Ir", "Ir", "Ir", "La", "La", "Ir", "Ir", "Ir", "Ir", "La", "La", "Ir", "Ir", "Ir", "Ir"], "cartesian_positions_angstrom": [[0.12, 5.956, -15.38], [4.038, 2.188, -15.245], [5.044, 4.968, -14.437], [1.139, 1.176, -14.245], [6.959, 3.159, -14.222], [3.136, 6.77, -14.093], [6.07, 0.44, -13.26], [2.073, 4.002, -13.211], [1.184, 7.056, -12.706], [3.32, 1.206, -12.486], [6.942, 5.319, -12.278], [4.526, 5.654, -12.24], [4.974, 3.383, -11.898], [7.281, 3.003, -11.837], [0.862, 1.248, -11.004], [2.781, 6.572, -10.937], [4.428, 0.458, -10.531], [3.13, 2.528, -10.559], [0.317, 6.37, -10.512], [6.67, 0.619, -9.724], [5.388, 2.584, -9.692], [5.307, 5.568, -9.232], [1.921, 5.862, -8.852], [1.679, 1.924, -8.842], [1.805, 3.88, -7.568], [1.966, 0.045, -7.446], [5.925, 0.626, -7.371], [5.684, 3.056, -7.348], [3.753, 3.813, -6.169], [3.918, 0.014, -6.155], [-0.067, 3.834, -6.155], [0.078, 0.028, -6.062], [3.846, 5.77, -4.76], [3.846, 1.923, -4.76], [0.0, 5.77, -4.76], [0.0, 1.923, -4.76], [5.77, 1.923, -3.4], [5.77, 5.77, -3.4], [1.923, 1.923, -3.4], [1.923, 5.77, -3.4], [5.77, 3.846, -2.04], [5.77, 7.693, -2.04], [1.923, 3.846, -2.04], [1.923, 7.693, -2.04], [0.0, 0.0, -0.68], [0.0, 3.846, -0.68], [3.846, 0.0, -0.68], [3.846, 3.846, -0.68], [0.0, 1.923, 0.68], [0.0, 5.77, 0.68], [3.846, 1.923, 0.68], [3.846, 5.77, 0.68], [1.923, 5.77, 2.04], [1.923, 1.923, 2.04], [5.77, 5.77, 2.04], [5.77, 1.923, 2.04], [1.923, 7.693, 3.4], [1.923, 3.846, 3.4], [5.77, 7.693, 3.4], [5.77, 3.846, 3.4], [3.846, 3.846, 4.76], [3.846, 0.0, 4.76], [0.0, 3.846, 4.76], [0.0, 0.0, 4.76], [3.882, 5.784, 6.102], [3.809, 1.9, 6.152], [7.675, 5.779, 6.136], [7.704, 1.918, 6.113], [1.958, 5.748, 7.418], [5.783, 1.901, 7.441], [5.754, 5.853, 7.541], [1.873, 1.852, 7.564], [5.687, 3.826, 8.744], [1.905, 3.866, 8.814], [1.926, 7.553, 8.9], [5.843, 0.108, 8.966], [7.607, 4.094, 10.027], [3.808, 3.747, 10.199], [3.827, 0.287, 10.267], [0.076, 7.193, 10.419], [4.552, 5.904, 11.288], [6.837, 5.467, 11.808], [3.409, 2.076, 11.87], [7.542, 2.957, 12.035], [1.518, 0.59, 12.095], [5.09, 3.719, 12.469], [2.058, 4.915, 12.749], [5.795, 0.669, 12.756], [4.782, 5.737, 13.758], [1.052, 2.056, 13.838], [2.895, 7.646, 13.948], [6.802, 3.831, 14.152], [0.088, 6.688, 14.883], [3.89, 2.764, 15.066], [4.977, 7.618, 15.825], [1.088, 3.866, 15.934], [2.994, 5.72, 15.826], [6.9, 1.81, 15.838], [5.824, 4.812, 16.893], [2.036, 0.811, 16.885], [6.833, 7.615, 17.82], [3.018, 3.804, 17.838], [1.098, 5.754, 17.84], [4.917, 1.831, 17.838], [0.109, 2.799, 18.688], [4.006, 6.694, 18.915], [1.06, 7.682, 19.827], [4.953, 3.764, 19.791], [6.865, 5.731, 19.797], [3.018, 1.886, 19.798]]}, "structure_relaxed_in_r2scan": {"lattice_angstrom": [[7.693, 0.0, 0.0], [0.0, 7.693, 0.0], [1.899, -1.247, 35.983]], "species": ["La", "La", "Ir", "Ir", "Ir", "Ir", "La", "La", "Si", "Ir", "Ir", "Si", "Ir", "Si", "Ir", "Ir", "Si", "Si", "Si", "Si", "Si", "La", "Si", "Si", "Si", "Si", "Si", "Si", "Si", "Si", "Si", "Si", "Si", "Si", "Si", "Si", "Si", "Si", "Si", "Si", "Si", "Si", "Si", "Si", "Si", "Si", "Si", "Si", "Si", "Si", "Si", "Si", "Si", "Si", "Si", "Si", "Si", "Si", "Si", "Si", "Si", "Si", "Si", "Si", "Si", "Si", "Si", "Si", "Si", "Si", "Si", "Si", "Si", "Si", "Si", "Si", "Si", "Si", "Si", "Si", "Si", "Ir", "Ir", "Si", "Si", "Si", "La", "La", "Ir", "Ir", "Ir", "Ir", "La", "La", "Ir", "Ir", "Ir", "Ir", "La", "La", "Ir", "Ir", "Ir", "Ir", "La", "La", "Ir", "Ir", "Ir", "Ir"], "cartesian_positions_angstrom": [[0.115, 6.0, -15.38], [4.029, 2.201, -15.243], [5.063, 4.997, -14.441], [1.126, 1.236, -14.185], [6.985, 3.163, -14.284], [3.167, 6.798, -14.084], [6.025, 0.458, -13.211], [2.13, 4.039, -13.223], [1.199, 7.046, -12.729], [3.29, 1.25, -12.408], [6.99, 5.314, -12.323], [4.573, 5.646, -12.254], [5.058, 3.377, -11.887], [7.361, 2.994, -11.914], [0.842, 1.184, -11.046], [2.81, 6.535, -10.975], [4.372, 0.478, -10.438], [3.248, 2.577, -10.461], [0.338, 6.397, -10.534], [6.66, 0.592, -9.732], [5.498, 2.585, -9.69], [5.314, 5.568, -9.273], [1.91, 5.834, -8.87], [1.642, 1.896, -8.896], [1.802, 3.839, -7.597], [1.969, 0.026, -7.475], [5.913, 0.627, -7.377], [5.703, 3.055, -7.327], [3.748, 3.812, -6.175], [3.909, 0.015, -6.156], [-0.043, 3.84, -6.148], [0.083, 0.021, -6.077], [3.846, 5.77, -4.76], [3.846, 1.923, -4.76], [0.0, 5.77, -4.76], [0.0, 1.923, -4.76], [5.77, 1.923, -3.4], [5.77, 5.77, -3.4], [1.923, 1.923, -3.4], [1.923, 5.77, -3.4], [5.77, 3.846, -2.04], [5.77, 7.693, -2.04], [1.923, 3.846, -2.04], [1.923, 7.693, -2.04], [0.0, 0.0, -0.68], [0.0, 3.846, -0.68], [3.846, 0.0, -0.68], [3.846, 3.846, -0.68], [0.0, 1.923, 0.68], [0.0, 5.77, 0.68], [3.846, 1.923, 0.68], [3.846, 5.77, 0.68], [1.923, 5.77, 2.04], [1.923, 1.923, 2.04], [5.77, 5.77, 2.04], [5.77, 1.923, 2.04], [1.923, 7.693, 3.4], [1.923, 3.846, 3.4], [5.77, 7.693, 3.4], [5.77, 3.846, 3.4], [3.846, 3.846, 4.76], [3.846, 0.0, 4.76], [0.0, 3.846, 4.76], [0.0, 0.0, 4.76], [3.885, 5.787, 6.103], [3.81, 1.902, 6.157], [7.676, 5.777, 6.139], [7.716, 1.923, 6.114], [1.962, 5.745, 7.421], [5.793, 1.924, 7.438], [5.757, 5.871, 7.542], [1.878, 1.846, 7.577], [5.699, 3.856, 8.748], [1.917, 3.865, 8.83], [1.917, 7.54, 8.921], [5.838, 0.136, 8.964], [7.623, 4.117, 10.038], [3.836, 3.763, 10.21], [3.825, 0.288, 10.253], [0.044, 7.169, 10.415], [4.522, 5.914, 11.306], [6.812, 5.468, 11.827], [3.387, 2.072, 11.851], [7.425, 2.91, 11.994], [1.539, 0.548, 12.138], [5.083, 3.72, 12.484], [2.031, 4.837, 12.758], [5.752, 0.639, 12.765], [4.727, 5.727, 13.772], [1.042, 2.104, 13.8], [2.868, 7.621, 13.999], [6.808, 3.836, 14.159], [0.089, 6.657, 14.919], [3.921, 2.75, 15.088], [4.972, 7.575, 15.868], [1.087, 3.798, 15.97], [2.999, 5.676, 15.865], [6.893, 1.796, 15.842], [5.838, 4.807, 16.884], [2.041, 0.83, 16.848], [6.847, 7.64, 17.846], [3.016, 3.795, 17.85], [1.078, 5.738, 17.811], [4.94, 1.843, 17.827], [0.114, 2.786, 18.724], [3.992, 6.687, 18.912], [1.06, 7.695, 19.786], [4.94, 3.8, 19.769], [6.856, 5.719, 19.763], [3.039, 1.844, 19.757]]}}, {"contact_face": "(111)", "contact_strains_percent": [-0.1, -3.9], "area_angstrom2": 74.0, "formula": "Ir33La18Si82", "electron_barrier_eV": 0.59, "hole_barrier_eV": 0.53, "interface_energy_J_per_m2": 0.14, "rough_electron_barriers_at_the_semiconductors_upper_and_lower_faces_from_the_field_in_its_middle_eV": [0.18, 1.0], "depth_of_the_deepest_atom_whose_bonding_differs_from_the_bulks_angstrom": 5.4, "k_mesh": [6, 2, 1], "largest_force_eV_per_angstrom": 0.116, "relaxation_settled": true, "thickest_mixed_layer_angstrom": 3.3, "contact_atoms": 51, "contact_atoms_over_3.6_angstrom_from_the_semiconductors": 18, "structure_from_the_learned_potential": {"lattice_angstrom": [[3.846, 3.846, 0.0], [-11.539, 7.693, 0.0], [2.038, -0.369, 35.147]], "species": ["La", "La", "La", "Ir", "Ir", "Ir", "La", "La", "La", "Si", "Si", "Ir", "Si", "Si", "Ir", "Ir", "Ir", "Ir", "Si", "Si", "Si", "Si", "Ir", "Si", "Si", "La", "Si", "Si", "Si", "Si", "Si", "Si", "Si", "Si", "Si", "Si", "Si", "Si", "Si", "Si", "Si", "Si", "Si", "Si", "Si", "Si", "Si", "Si", "Si", "Si", "Si", "Si", "Si", "Si", "Si", "Si", "Si", "Si", "Si", "Si", "Si", "Si", "Si", "Si", "Si", "Si", "Si", "Si", "Si", "Si", "Si", "Si", "Si", "Si", "Si", "Si", "Si", "Si", "Si", "Si", "Si", "Si", "Si", "Si", "Si", "Si", "Si", "Si", "Si", "Si", "La", "Si", "Si", "Si", "La", "Si", "Si", "Ir", "Ir", "Ir", "La", "La", "Si", "La", "Si", "Si", "Ir", "Ir", "Ir", "Ir", "Ir", "Ir", "Ir", "Ir", "Ir", "La", "La", "La", "Ir", "Ir", "Ir", "La", "La", "La", "Ir", "Ir", "Ir", "Ir", "Ir", "Ir", "Ir", "Ir", "Ir"], "cartesian_positions_angstrom": [[-8.034, 4.838, -14.218], [-2.898, 3.485, -14.031], [2.195, 2.262, -13.968], [-7.13, 7.916, -13.34], [-1.994, 6.594, -13.36], [-0.828, 1.268, -13.421], [-10.084, 7.038, -13.022], [-5.195, 5.778, -12.837], [-0.165, 4.264, -12.601], [-4.346, 3.347, -11.32], [-3.11, 7.313, -11.389], [-8.719, 5.019, -11.142], [-7.503, 6.982, -11.131], [-1.016, 0.055, -11.273], [-2.716, 5.082, -10.717], [0.793, 1.536, -10.921], [-2.136, 2.268, -11.154], [-7.845, 9.309, -10.678], [-10.059, 7.054, -9.9], [-1.103, 3.364, -9.456], [-6.164, 8.002, -9.429], [-4.213, 1.921, -9.438], [1.17, 3.941, -9.503], [-2.722, 5.111, -8.377], [2.117, 1.891, -8.931], [-5.953, 4.355, -8.706], [-9.611, 7.723, -7.559], [-1.936, 0.661, -7.378], [-1.791, 3.162, -7.148], [-5.728, 7.278, -7.321], [-7.68, 11.568, -6.173], [-3.728, 7.683, -6.136], [-7.702, 7.659, -6.148], [0.102, 3.86, -6.016], [-3.946, 3.865, -6.258], [0.0, 1.923, -4.76], [-7.693, 5.77, -4.76], [-7.693, 9.616, -4.76], [0.0, 5.77, -4.76], [-3.846, 5.77, -4.76], [-5.77, 9.616, -3.4], [-1.923, 5.77, -3.4], [-5.77, 5.77, -3.4], [1.923, 1.923, -3.4], [-1.923, 1.923, -3.4], [-9.616, 7.693, -2.04], [-1.923, 7.693, -2.04], [-5.77, 7.693, -2.04], [1.923, 3.846, -2.04], [-1.923, 3.846, -2.04], [-3.846, 7.693, -0.68], [0.0, 3.846, -0.68], [-3.846, 3.846, -0.68], [-7.693, 7.693, -0.68], [3.846, 3.846, -0.68], [-7.693, 5.77, 0.68], [0.0, 5.77, 0.68], [-3.846, 5.77, 0.68], [-7.693, 9.616, 0.68], [0.0, 1.923, 0.68], [-1.923, 5.77, 2.04], [-9.616, 9.616, 2.04], [-1.923, 1.923, 2.04], [-5.77, 5.77, 2.04], [-5.77, 9.616, 2.04], [-1.923, 7.693, 3.4], [1.923, 3.846, 3.4], [-1.923, 3.846, 3.4], [-5.77, 7.693, 3.4], [-9.616, 7.693, 3.4], [0.0, 3.846, 4.76], [-7.693, 7.693, 4.76], [3.846, 3.846, 4.76], [-3.846, 3.846, 4.76], [-3.846, 7.693, 4.76], [0.008, 5.723, 6.118], [-7.698, 9.627, 6.161], [-0.062, 1.919, 6.123], [-3.815, 5.814, 6.089], [-7.672, 5.761, 6.126], [-1.92, 5.718, 7.442], [-5.719, 5.797, 7.465], [-9.694, 9.554, 7.475], [-5.731, 9.655, 7.514], [-1.96, 1.874, 7.57], [-5.103, 3.797, 8.7], [-2.607, 3.878, 8.791], [-5.717, 7.728, 8.898], [1.796, 3.697, 8.912], [-9.58, 7.749, 8.989], [-7.445, 5.577, 9.986], [-7.629, 10.72, 10.084], [0.285, 4.7, 10.461], [-7.564, 8.443, 10.339], [-0.818, 1.917, 10.666], [-2.364, 6.832, 10.81], [-4.424, 4.676, 10.946], [-2.059, 4.538, 11.042], [-7.494, 9.916, 12.338], [-6.049, 4.488, 12.639], [-5.116, 7.316, 12.797], [-9.933, 8.497, 13.018], [2.341, 3.795, 13.081], [0.164, 6.017, 13.111], [-7.838, 6.192, 13.061], [-2.677, 5.06, 13.238], [-7.534, 7.971, 14.642], [-5.662, 9.838, 14.733], [-1.106, 1.563, 14.813], [-4.361, 4.747, 14.815], [0.75, 3.394, 14.828], [-2.401, 6.702, 14.857], [-8.156, 10.487, 15.034], [-1.717, 4.049, 15.123], [-6.886, 5.366, 15.076], [-10.142, 8.608, 16.522], [-5.029, 7.362, 16.451], [0.12, 6.05, 16.585], [-8.054, 6.568, 17.118], [-2.919, 5.253, 17.21], [2.2, 3.941, 17.151], [-7.206, 9.527, 17.765], [-5.888, 4.389, 17.743], [-0.77, 3.069, 17.839], [-4.656, 8.933, 19.332], [-3.363, 3.788, 19.498], [1.733, 2.483, 19.489], [-6.573, 7.056, 19.414], [-1.457, 5.689, 19.523], [-0.214, 0.516, 19.498], [-9.175, 7.631, 19.424], [-4.032, 6.378, 19.445], [1.088, 5.052, 19.468]]}, "structure_relaxed_in_r2scan": {"lattice_angstrom": [[3.846, 3.846, 0.0], [-11.539, 7.693, 0.0], [2.091, -0.384, 35.122]], "species": ["La", "La", "La", "Ir", "Ir", "Ir", "La", "La", "La", "Si", "Si", "Ir", "Si", "Si", "Ir", "Ir", "Ir", "Ir", "Si", "Si", "Si", "Si", "Ir", "Si", "Si", "La", "Si", "Si", "Si", "Si", "Si", "Si", "Si", "Si", "Si", "Si", "Si", "Si", "Si", "Si", "Si", "Si", "Si", "Si", "Si", "Si", "Si", "Si", "Si", "Si", "Si", "Si", "Si", "Si", "Si", "Si", "Si", "Si", "Si", "Si", "Si", "Si", "Si", "Si", "Si", "Si", "Si", "Si", "Si", "Si", "Si", "Si", "Si", "Si", "Si", "Si", "Si", "Si", "Si", "Si", "Si", "Si", "Si", "Si", "Si", "Si", "Si", "Si", "Si", "Si", "La", "Si", "Si", "Si", "La", "Si", "Si", "Ir", "Ir", "Ir", "La", "La", "Si", "La", "Si", "Si", "Ir", "Ir", "Ir", "Ir", "Ir", "Ir", "Ir", "Ir", "Ir", "La", "La", "La", "Ir", "Ir", "Ir", "La", "La", "La", "Ir", "Ir", "Ir", "Ir", "Ir", "Ir", "Ir", "Ir", "Ir"], "cartesian_positions_angstrom": [[-8.065, 4.832, -14.2], [-2.904, 3.478, -13.982], [2.137, 2.231, -13.914], [-7.189, 7.917, -13.405], [-2.022, 6.596, -13.372], [-0.861, 1.221, -13.417], [-10.14, 7.01, -13.004], [-5.237, 5.757, -12.835], [-0.188, 4.274, -12.573], [-4.375, 3.316, -11.253], [-3.119, 7.291, -11.393], [-8.645, 5.066, -11.096], [-7.501, 7.046, -11.165], [-1.03, 0.069, -11.193], [-2.755, 5.065, -10.72], [0.777, 1.562, -10.866], [-2.11, 2.251, -11.182], [-7.819, 9.33, -10.662], [-10.024, 7.099, -9.9], [-1.158, 3.422, -9.478], [-6.152, 8.026, -9.432], [-4.296, 1.953, -9.351], [1.116, 3.996, -9.464], [-2.815, 5.053, -8.358], [2.164, 1.99, -8.933], [-6.027, 4.418, -8.711], [-9.582, 7.793, -7.575], [-1.922, 0.663, -7.343], [-1.78, 3.135, -7.158], [-5.696, 7.291, -7.331], [-7.662, 11.565, -6.176], [-3.69, 7.663, -6.114], [-7.681, 7.671, -6.144], [0.106, 3.854, -6.015], [-3.905, 3.872, -6.243], [0.0, 1.923, -4.76], [-7.693, 5.77, -4.76], [-7.693, 9.616, -4.76], [0.0, 5.77, -4.76], [-3.846, 5.77, -4.76], [-5.77, 9.616, -3.4], [-1.923, 5.77, -3.4], [-5.77, 5.77, -3.4], [1.923, 1.923, -3.4], [-1.923, 1.923, -3.4], [-9.616, 7.693, -2.04], [-1.923, 7.693, -2.04], [-5.77, 7.693, -2.04], [1.923, 3.846, -2.04], [-1.923, 3.846, -2.04], [-3.846, 7.693, -0.68], [0.0, 3.846, -0.68], [-3.846, 3.846, -0.68], [-7.693, 7.693, -0.68], [3.846, 3.846, -0.68], [-7.693, 5.77, 0.68], [0.0, 5.77, 0.68], [-3.846, 5.77, 0.68], [-7.693, 9.616, 0.68], [0.0, 1.923, 0.68], [-1.923, 5.77, 2.04], [-9.616, 9.616, 2.04], [-1.923, 1.923, 2.04], [-5.77, 5.77, 2.04], [-5.77, 9.616, 2.04], [-1.923, 7.693, 3.4], [1.923, 3.846, 3.4], [-1.923, 3.846, 3.4], [-5.77, 7.693, 3.4], [-9.616, 7.693, 3.4], [0.0, 3.846, 4.76], [-7.693, 7.693, 4.76], [3.846, 3.846, 4.76], [-3.846, 3.846, 4.76], [-3.846, 7.693, 4.76], [0.023, 5.729, 6.12], [-7.707, 9.63, 6.161], [-0.054, 1.922, 6.126], [-3.801, 5.815, 6.084], [-7.672, 5.763, 6.12], [-1.902, 5.734, 7.439], [-5.709, 5.821, 7.438], [-9.691, 9.573, 7.491], [-5.746, 9.653, 7.5], [-1.945, 1.896, 7.575], [-5.1, 3.825, 8.68], [-2.611, 3.906, 8.786], [-5.758, 7.738, 8.872], [1.769, 3.736, 8.921], [-9.604, 7.736, 8.967], [-7.451, 5.569, 9.964], [-7.691, 10.756, 10.084], [0.268, 4.726, 10.46], [-7.604, 8.467, 10.299], [-0.87, 1.976, 10.77], [-2.349, 6.857, 10.767], [-4.421, 4.628, 10.952], [-2.089, 4.578, 11.051], [-7.544, 9.871, 12.319], [-6.038, 4.485, 12.649], [-5.127, 7.308, 12.771], [-9.957, 8.453, 12.994], [2.341, 3.745, 13.13], [0.166, 5.985, 13.136], [-7.867, 6.164, 13.034], [-2.654, 5.022, 13.269], [-7.54, 7.948, 14.606], [-5.656, 9.816, 14.758], [-1.126, 1.52, 14.829], [-4.361, 4.757, 14.824], [0.754, 3.374, 14.854], [-2.394, 6.698, 14.865], [-8.14, 10.459, 15.064], [-1.708, 4.0, 15.12], [-6.878, 5.351, 15.052], [-10.135, 8.585, 16.535], [-5.033, 7.346, 16.457], [0.119, 6.037, 16.615], [-8.043, 6.559, 17.119], [-2.912, 5.238, 17.209], [2.192, 3.91, 17.2], [-7.198, 9.515, 17.786], [-5.904, 4.383, 17.765], [-0.766, 3.042, 17.877], [-4.664, 8.916, 19.332], [-3.336, 3.765, 19.474], [1.736, 2.445, 19.464], [-6.57, 7.024, 19.37], [-1.446, 5.67, 19.536], [-0.213, 0.505, 19.507], [-9.166, 7.608, 19.413], [-4.027, 6.361, 19.416], [1.098, 5.035, 19.462]]}}], "notes_on_the_results": {"notes": ["at hole barriers under 0.25 eV the Fermi level is inside r²SCAN's own valence band, whose holes may hold the barrier up", "in all of its cells the two crystals have mixed, so the interface isn't abrupt: the barrier there is that of the mixed layer found, and not of the contact's own crystal and face, and the interface energy includes the heat of that reaction, as far as this thin cell and short search let it go", "the search could add or remove atoms at the chemical potentials given, as if from a reservoir, and the interface energy includes what that gained; had the two crystals been their only source, with pure elements left over, the same cells would give 0.15 J/m², or less if those elements reacted in turn"]}, "run_times": ["structure search with the learned potential PET-MAD, 2 runs (110 to 133 atoms): 527 to 1,119 s each on 16 vCPUs (AMD EPYC).", "r²SCAN relaxation in our DFT code, 2 runs (110 to 133 atoms): 107 to 246 s each on 16 vCPUs (AMD EPYC).", "r²SCAN single point in our DFT code (110 atoms): 530 s on 16 vCPUs (AMD EPYC).", "r²SCAN single point in our DFT code (133 atoms): 139 s on 16 vCPUs (Intel Xeon)."]}